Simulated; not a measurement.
{"material": "AlN with Zr on 6.25% of the cation sites and compensating vacancies on 2.08% of the cation sites, as a (0001) film at +3% biaxial strain", "series": ["AlN with 3 X on cation sites and 1 cation vacancy, in a cell of 48 formula units, as a film at +3% strain: the element X changes", "AlN with 3 Zr on cation sites and 1 cation vacancy, in a cell of 48 formula units, as a film: the strain changes"], "method": "Plane-wave PAW DFT in our DFT code, with static nuclei, in a neutral periodic cell of 48 formula units, Al44Zr3N48. Structures were searched with the learned potential PET-MAD, which also proposed the steps, and relaxed on r²SCAN+rVV10's forces at the k-point (¼, ¼, ¼). Values in r²SCAN, PBEsol and LDA are each relaxed again in that functional, on its own lattice, and HSE06's are single points on the r²SCAN+rVV10 structures. Energies, gaps and charges are taken on four k-points that include Γ, after a search for lower electronic states, which also tries spin in the main method, and in the others if the gap is narrow. A gap is between the last filled and the first empty level there, a defect's included. The smooth cutoff is centred at 570 eV, or 510 eV in HSE06. The film is a bulk cell with no surfaces, whose plane is held at this strain from the same composition's stress-free wurtzite phase (positive is tensile). Its height is free. The cations are in one fixed quasi-random arrangement. Coordinations are Hoppe's effective ones, with their weighted bond lengths. The dopants' and vacancies' sites aren't searched again in the reversed state, so it can differ in energy. Uniform reversal is a climbing elastic band on which the columns of atoms along c are held in step. The atoms are otherwise free. A barrier is its top over the starting state. That top wasn't tested for a second unstable direction, so a lower way may lie beside it. The polarisation is half the charge that a reversal moves along c, by Berry phases. Those phases, and the images' and the reversed state's energies, are at (¼, ¼, ¼). The steepest slope is the field along c at which the band's own path would run downhill throughout. Nothing is relaxed in a field, so it only estimates the intrinsic coercive field. Real films switch by nuclei and moving walls, at lower fields. The free path holds no atoms, and its barrier depends on the cell's size. It was searched with PET-MAD, on which its way between the saddles rests. The other methods have only the saddle that is highest in the main one.", "known_errors": ["The checks against measurements give mean differences, for r²SCAN+rVV10 unless another method is named. Our marks were set beforehand. A value's is in brackets, and changes between compositions or stresses have to be within 50% of their size, with 80% going the right way.", "The polarisation, against the remanent one of AlScN, AlBN, AlYN, AlGdN, GaScN and ZnMgO films: 7% off on 15 values (mark 10%); the changes are 37% off; 6 of 6 go the right way. This met our marks.", "The steepest slope of a uniform reversal's energy against its polarisation, in stress-free cells, against alloy films' coercive fields: 4.0 times as large on 9 values (mark 50%). This missed our marks. In clamped AlScN it's 6 times. Films switch by nuclei and moving walls.", "That slope's relative changes, against those of coercive fields: the changes are 39% off; 12 of 14 go the right way. This met our marks.", "Barriers have no measured values. Other dopants weren't checked, nor the effects of vacancies.", "VASP's r²SCAN+rVV10 differs by 1% on 6 barriers (of 228 meV per formula unit on average).", "In undoped crystals, on 24 barriers (of 409 meV per formula unit on average), the differences from the RPA are 3% for r²SCAN+rVV10, 4% for r²SCAN, 8% for PBEsol, 4% for LDA and 2% for HSE06.", "The free path is searched twice, the second time harder, and the lower sound one is kept. ", "Our DFT code warns that the Berry phases' mesh is coarse, but 2×2×4 k-points changed 7 polarisations by 0.2% at most.", "Another quasi-random arrangement of the dopants changed 12 uniform barriers by 4% on average, and 19 meV per formula unit at most."], "starting_state": {"r²SCAN+rVV10": {"a_A": 3.243, "c_A": 4.841, "c_over_a": 1.493, "mean_u": 0.3986, "least_and_most_buckling_of_a_column_A": [0.24, 0.55], "volume_per_cation_site_A3": 22.05, "by_element": {"Al": {"coordination": 4.0, "bond_A": 1.919, "bader_charge_e": 2.5}, "Zr": {"coordination": 4.1, "bond_A": 2.09, "bader_charge_e": 2.33}, "N": {"coordination": 3.9, "bond_A": 1.925, "bader_charge_e": -2.43}}, "mean_stress_in_the_plane_GPa": 11.4}, "gap_eV": {"r²SCAN+rVV10": 2.94, "HSE06": 3.79}}, "uniform_reversal": {"by the layered hexagonal structure": {"motion": "Each buckled layer flattens, and buckles the other way.", "barrier_meV_per_formula_unit": {"r²SCAN+rVV10": 142.1, "r²SCAN": 150.7, "PBEsol": 112.6, "LDA": 109.7, "HSE06": 140.1}, "polarisation_uC_per_cm2": {"r²SCAN+rVV10": 109.9, "r²SCAN": 110.4, "PBEsol": 107.3, "LDA": 108.4}, "steepest_slope_as_a_field_there_and_back_MV_per_cm": {"r²SCAN+rVV10": [17.1, 17.1], "r²SCAN": [17.9, 18.0], "PBEsol": [13.9, 14.0], "LDA": [14.0, 14.0]}, "reversed_state's_energy_meV_per_formula_unit": {"r²SCAN+rVV10": 0.1, "r²SCAN": 0.1, "PBEsol": 0.1, "LDA": 0.1}, "r²SCAN+rVV10": {"anions'_mean_travel_against_the_cations_A": 0.987, "effective_charge_of_an_anion_over_that_travel_e": -3.06, "images": {"charge_switched_uC_per_cm2": [0.0, 7.9, 18.3, 32.2, 51.0, 76.9, 110.1, 143.8, 169.3, 187.8, 201.6, 212.0, 219.8], "energy_meV_per_formula_unit": [0.0, 8.6, 31.3, 63.4, 99.5, 130.3, 142.2, 129.7, 99.0, 63.6, 31.5, 8.8, 0.1], "largest_force_left_eV_per_A": 0.03}}, "top": {"r²SCAN+rVV10": {"a_A": 3.243, "c_A": 4.285, "c_over_a": 1.321, "mean_u": 0.5001, "least_and_most_buckling_of_a_column_A": [-0.05, 0.05], "volume_per_cation_site_A3": 19.52, "by_element": {"Al": {"coordination": 4.2, "bond_A": 1.906, "bader_charge_e": 2.53}, "Zr": {"coordination": 4.5, "bond_A": 2.059, "bader_charge_e": 2.33}, "N": {"coordination": 4.1, "bond_A": 1.913, "bader_charge_e": -2.46}}, "mean_stress_in_the_plane_GPa": -11.4}, "gap_eV": {"r²SCAN+rVV10": 2.99, "HSE06": 3.79}}}}, "lowest_free_path_found": {"search": "PET-MAD relaxed 10 paths, towards 1 reversed state. The one that was kept, by its r²SCAN+rVV10 top, began as the route by the layered hexagonal structure, taken by single columns. It has 18 high summits in PET-MAD, of which r²SCAN+rVV10 refined 1.", "barrier_meV_per_formula_unit": {"r²SCAN+rVV10": 59.6, "r²SCAN": 58.7, "PBEsol": 56.1, "LDA": 56.8, "HSE06": 58.3}, "r²SCAN+rVV10": {"barrier_eV_per_cell": 2.86, "barrier_over_the_lowest_uniform_one": 0.42, "columns_at_the_top": {"under a fifth of the way": 15, "on their way": 1, "over four fifths of the way": 8}}, "top": {"r²SCAN+rVV10": {"a_A": 3.243, "c_A": 4.826, "c_over_a": 1.488, "mean_u": 0.4666, "least_and_most_buckling_of_a_column_A": [-0.51, 0.53], "volume_per_cation_site_A3": 21.99, "by_element": {"Al": {"coordination": 3.9, "bond_A": 1.911, "bader_charge_e": 2.5}, "Zr": {"coordination": 4.5, "bond_A": 2.123, "bader_charge_e": 2.36}, "N": {"coordination": 3.8, "bond_A": 1.917, "bader_charge_e": -2.44}}, "mean_stress_in_the_plane_GPa": 9.1}, "gap_eV": {"r²SCAN+rVV10": 2.91, "HSE06": 3.75}}}, "changes": {"from": "AlN with Zr on 6.25% of the cation sites and compensating vacancies on 2.08% of the cation sites, as a (0001) film at 0% biaxial strain", "the barrier to uniform reversal by the layered hexagonal structure, in meV per formula unit": {"r²SCAN+rVV10": -187.7, "r²SCAN": -185.1, "PBEsol": -179.8, "LDA": -187.0, "HSE06": -184.8, "methods_agree_on_the_sign": "yes"}, "the barrier on the lowest free path found, in meV per formula unit": {"r²SCAN+rVV10": -21.4, "r²SCAN": -19.7, "PBEsol": -22.8, "LDA": -24.4, "HSE06": -20.1, "methods_agree_on_the_sign": "yes"}, "the polarisation that reverses by the layered hexagonal structure, in μC/cm²": {"r²SCAN+rVV10": -15.8, "r²SCAN": -15.3, "PBEsol": -16.9, "LDA": -17.5, "methods_agree_on_the_sign": "yes"}}, "r²SCAN+rVV10_structure_at_the_top_by_the_layered_hexagonal_structure": {"cell_A": [[9.73, 0.0, 0.0], [0.0, 11.236, 0.0], [0.0, 0.0, 8.57]], "fractional_positions": {"Al": "0.0001 0.0028 0.9738; 0.1637 0.2547 0.9749; 0.0008 0.1678 0.2234; 0.1632 0.4193 0.2249; 0.9968 0.0022 0.4737; 0.1634 0.2565 0.4752; 0.0002 0.1688 0.7253; 0.1638 0.4201 0.7259; 0.9985 0.5001 0.9749; 0.1652 0.7474 0.9731; 0.0023 0.6650 0.2243; 0.1616 0.9139 0.2142; 0.9951 0.4975 0.4744; 0.1625 0.7457 0.4746; 0.0004 0.6645 0.7227; 0.1611 0.9148 0.7333; 0.3304 0.9998 0.9740; 0.5009 0.2451 0.9853; 0.3295 0.1698 0.2144; 0.4999 0.4132 0.2201; 0.5026 0.2521 0.4686; 0.3308 0.1690 0.7364; 0.3289 0.5017 0.9861; 0.4964 0.7510 0.9626; 0.3295 0.6685 0.2263; 0.5012 0.9167 0.2125; 0.3331 0.5003 0.4680; 0.5031 0.7463 0.4803; 0.3294 0.6697 0.7219; 0.5030 0.9165 0.7336; 0.6694 0.9990 0.9743; 0.8343 0.2473 0.9741; 0.6690 0.1642 0.2246; 0.8322 0.4116 0.2016; 0.6712 0.9992 0.4727; 0.8341 0.2512 0.4747; 0.6696 0.1625 0.7249; 0.8352 0.4171 0.7475; 0.8388 0.7547 0.9629; 0.8368 0.9186 0.2229; 0.6744 0.4961 0.4746; 0.8351 0.7510 0.4794; 0.6721 0.6686 0.7285; 0.8360 0.9189 0.7230", "Zr": "0.3320 0.0003 0.4742; 0.5087 0.4209 0.7470; 0.6685 0.6575 0.2011", "N": "0.0017 0.0023 0.2236; 0.1656 0.2525 0.2239; 0.0023 0.1671 0.4757; 0.1652 0.4203 0.4735; 0.0011 0.0024 0.7241; 0.1668 0.2533 0.7265; 0.0028 0.1659 0.9732; 0.1658 0.4194 0.9774; 0.9973 0.5010 0.2232; 0.1653 0.7499 0.2238; 0.9986 0.6641 0.4749; 0.1536 0.9099 0.4736; 0.0003 0.5007 0.7262; 0.1645 0.7513 0.7240; 0.0004 0.6671 0.9721; 0.1646 0.9150 0.9744; 0.3308 0.0001 0.2171; 0.4993 0.2437 0.2259; 0.3313 0.1790 0.4754; 0.4978 0.4160 0.4692; 0.3306 0.9991 0.7313; 0.5017 0.2375 0.7267; 0.3296 0.1657 0.9756; 0.4837 0.4079 0.9858; 0.3317 0.5027 0.2280; 0.4893 0.7543 0.2222; 0.3326 0.6686 0.4745; 0.5113 0.9113 0.4742; 0.3242 0.5072 0.7247; 0.4975 0.7508 0.7227; 0.3317 0.6679 0.9738; 0.4982 0.9190 0.9720; 0.6672 0.9971 0.2222; 0.8342 0.2448 0.2236; 0.6668 0.1645 0.4734; 0.8382 0.4116 0.4746; 0.6683 0.9973 0.7251; 0.8322 0.2476 0.7253; 0.6670 0.1635 0.9764; 0.8450 0.4082 0.9746; 0.6677 0.4838 0.2442; 0.8458 0.7555 0.2230; 0.6693 0.6687 0.4792; 0.8349 0.9179 0.4730; 0.6828 0.5073 0.7043; 0.8390 0.7543 0.7209; 0.6682 0.6844 0.9626; 0.8368 0.9200 0.9732"}}, "run_times": ["one route's r²SCAN+rVV10 relaxations and elastic bands in our DFT code, with starts and steps from PET-MAD (95 atoms): 517 s on 8 vCPUs (AMD EPYC 9755).", "a search for paths with PET-MAD, and its r²SCAN+rVV10 saddles in our DFT code, 2 runs (95 atoms): 2,514 to 4,487 s each on 16 vCPUs (AMD EPYC 9755, Intel Xeon 6975P-C).", "r²SCAN+rVV10 single points in our DFT code, with a search for lower electronic states and Bader charges (95 atoms): 323 s on 8 vCPUs (AMD EPYC 9755).", "the phases, bands and saddle relaxed again in r²SCAN, in our DFT code, with steps from PET-MAD (95 atoms): 528 s on 8 vCPUs (AMD EPYC 9755).", "r²SCAN single points in our DFT code, with a search for lower electronic states (95 atoms): 192 s on 8 vCPUs (AMD EPYC 9755).", "the phases, bands and saddle relaxed again in PBEsol, in our DFT code, with steps from PET-MAD (95 atoms): 286 s on 8 vCPUs (AMD EPYC 9755).", "PBEsol single points in our DFT code, with a search for lower electronic states (95 atoms): 38 s on 8 vCPUs (AMD EPYC 9755).", "the phases, bands and saddle relaxed again in LDA, in our DFT code, with steps from PET-MAD (95 atoms): 212 s on 8 vCPUs (AMD EPYC 9755).", "LDA single points in our DFT code, with a search for lower electronic states (95 atoms): 40 s on 8 vCPUs (AMD EPYC 9755).", "HSE06 single points in our DFT code, with a search for lower electronic states (95 atoms): 24 s on one H100.", "r²SCAN+rVV10 single points in our DFT code, with a search for lower electronic states and Berry phases (95 atoms): 304 s on 8 vCPUs (AMD EPYC 9755).", "r²SCAN single points in our DFT code, with a search for lower electronic states and Berry phases (95 atoms): 322 s on 8 vCPUs (AMD EPYC 9755).", "PBEsol single points in our DFT code, with a search for lower electronic states and Berry phases (95 atoms): 67 s on 8 vCPUs (AMD EPYC 9755).", "LDA single points in our DFT code, with a search for lower electronic states and Berry phases (95 atoms): 88 s on 8 vCPUs (AMD EPYC 9755)."]}